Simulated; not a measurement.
{"formula": "BeAl6O10", "space_group": "P2_1/c", "property": "relaxed structure and ground state", "method": {"name": "r²SCAN+D4", "program": "dft", "in_general": "The crystal is relaxed with density functional theory in a plane-wave PAW code, using r²SCAN+D4, with spin. That is r²SCAN, a meta-GGA functional, with the D4 correction for dispersion forces. DFT starts from a learned potential's guess (PET-MAD or PET-OMat) where that lies near the starting structure, and from the starting structure too where the guess goes far. A few collinear magnetic orders are tried wherever a moment survives, and the relaxation keeps the starting symmetry unless such an order lowers it. All this is at 0 K, for perfectly ordered crystals, without zero-point energy, spin–orbit coupling or a Hubbard U. D4 adds an attraction between pairs of atoms, whose strength goes by their elements, their numbers of neighbours and their estimated charges, and a term for triples. For many elements the pairs' strength can change abruptly with the number of neighbours, which put steps of up to 40 meV per atom in the energies of their measured crystals as we scaled the cells. Such steps turned up with Be, Na, Mg, K, Ca, Cr, Mn, Fe, Co, Ni, Rb, Sr, Tc, Ru, Pd, In, Sn, Cs, Ba, Eu, Re, Os, Tl and Pb, though seldom with some of them. Smaller ones, of up to about 7 meV per atom, also turned up with some of the other elements, most often Mo and W."}, "notes": ["The dispersion term of r²SCAN+D4 can change abruptly with an atom's number of neighbours. As we scaled measured crystals' cells, this put steps of up to 23 meV per atom in the energies of some with Be. We didn't check this crystal or its elements' references for such a step. One could make its cell and energy wrong."], "structure": {"cell": {"a": 8.901, "b": 13.784, "c": 9.529, "beta": 90.03}, "sites": [["Be", "4e", 0.1559, 0.1443, 0.1255], ["Be", "4e", 0.3441, 0.6453, 0.3724], ["Al", "4e", 0.0583, 0.1491, 0.4592], ["Al", "4e", 0.1228, 0.6407, 0.5448], ["Al", "4e", 0.1293, 0.5411, 0.2801], ["Al", "4e", 0.13, 0.7484, 0.2941], ["Al", "4e", 0.1401, 0.5421, 0.8068], ["Al", "4e", 0.1454, 0.1558, 0.7906], ["Al", "4e", 0.3538, 0.6552, 0.0391], ["Al", "4e", 0.3654, 0.0398, 0.0302], ["Al", "4e", 0.3658, 0.0426, 0.5582], ["Al", "4e", 0.3701, 0.2484, 0.0453], ["Al", "4e", 0.3767, 0.1405, 0.2948], ["Al", "4e", 0.4434, 0.6488, 0.7058], ["O", "4e", 0.0006, 0.0589, 0.8525], ["O", "4e", 0.0047, 0.7433, 0.6308], ["O", "4e", 0.0073, 0.0495, 0.3627], ["O", "4e", 0.0087, 0.6555, 0.8685], ["O", "4e", 0.0193, 0.6464, 0.3763], ["O", "4e", 0.2416, 0.6488, 0.7107], ["O", "4e", 0.2454, 0.0559, 0.7098], ["O", "4e", 0.2449, 0.15, 0.9706], ["O", "4e", 0.2443, 0.2378, 0.2058], ["O", "4e", 0.2487, 0.5557, 0.4472], ["O", "4e", 0.2486, 0.0535, 0.1997], ["O", "4e", 0.2536, 0.651, 0.2183], ["O", "4e", 0.2552, 0.7384, 0.4545], ["O", "4e", 0.2584, 0.5521, 0.9608], ["O", "4e", 0.26, 0.1498, 0.4609], ["O", "4e", 0.4805, 0.1484, 0.128], ["O", "4e", 0.4922, 0.1534, 0.6198], ["O", "4e", 0.4938, 0.5495, 0.6086], ["O", "4e", 0.4953, 0.2432, 0.3827], ["O", "4e", 0.4976, 0.559, 0.1053]], "relaxed_in": "r²SCAN+D4", "starting_structure": "a measured one from the Crystallography Open Database", "before_relaxation": {"space_group": "P2_1/c", "cell": {"a": 8.924, "b": 13.812, "c": 9.548, "beta": 90.03}, "sites": [["Be", "4e", 0.1557, 0.1441, 0.1254], ["Be", "4e", 0.3444, 0.645, 0.3722], ["Al", "4e", 0.0586, 0.1494, 0.4588], ["Al", "4e", 0.1229, 0.6407, 0.5451], ["Al", "4e", 0.1289, 0.5412, 0.2797], ["Al", "4e", 0.1301, 0.7484, 0.2944], ["Al", "4e", 0.1405, 0.542, 0.8074], ["Al", "4e", 0.1456, 0.1559, 0.7904], ["Al", "4e", 0.3535, 0.6554, 0.0389], ["Al", "4e", 0.3653, 0.0397, 0.0301], ["Al", "4e", 0.3657, 0.0426, 0.5586], ["Al", "4e", 0.3702, 0.2484, 0.0456], ["Al", "4e", 0.3768, 0.1405, 0.2951], ["Al", "4e", 0.4433, 0.6489, 0.7055], ["O", "4e", 0.0005, 0.059, 0.852], ["O", "4e", 0.0046, 0.7432, 0.6312], ["O", "4e", 0.008, 0.0497, 0.3624], ["O", "4e", 0.0087, 0.6556, 0.8692], ["O", "4e", 0.02, 0.6464, 0.3767], ["O", "4e", 0.2416, 0.6487, 0.7108], ["O", "4e", 0.245, 0.0557, 0.7097], ["O", "4e", 0.2454, 0.1501, 0.9704], ["O", "4e", 0.2447, 0.2379, 0.206], ["O", "4e", 0.2482, 0.5555, 0.4472], ["O", "4e", 0.2492, 0.0535, 0.1999], ["O", "4e", 0.2531, 0.651, 0.2179], ["O", "4e", 0.2548, 0.7387, 0.4546], ["O", "4e", 0.259, 0.552, 0.961], ["O", "4e", 0.2604, 0.1498, 0.461], ["O", "4e", 0.4797, 0.1485, 0.1285], ["O", "4e", 0.4919, 0.1533, 0.6204], ["O", "4e", 0.4936, 0.5497, 0.608], ["O", "4e", 0.4957, 0.2431, 0.3832], ["O", "4e", 0.4972, 0.5592, 0.1052]]}}, "values": {"volume_Å3_per_atom": 8.6, "density_g_per_cm3": 3.76, "formation_energy_eV_per_atom": -3.321, "band_gap_eV": 6.46, "least_direct_gap_eV": 6.46, "magnetic_order": "none"}, "measured": ["The calculation began from the structure of COD 1531069 (Alimpiev et al., Journal of Crystal Growth, 2002)."], "notes_on_the_results": {"notes": ["Relaxed BeAl₆O₁₀: space group P2_1/c, 136 atoms in the primitive cell, 8.60 Å³ per atom, 3.76 g/cm³", "Neighbours: Be1 and Be2 have 4 O at 1.56 to 1.70 Å [BeO₄ tetrahedron, angles 97 to 122°]. Al1 and Al12 have 4 O at 1.71 to 1.80 Å [AlO₄ tetrahedron, angles 106 to 117°]. Al2, Al3, Al4, Al8, Al10 and Al11 have 6 O at 1.82 to 2.04 Å [AlO₆ octahedron, uneven bonds, angles 79 to 104°]. Al5, Al6, Al7 and Al9 have 6 O at 1.81 to 2.04 Å [AlO₆ octahedron, uneven bonds, angles 77 to 105°]. O1, O2, O4, O17, O19 and O20 have 4 Al at 1.75 to 2.04 Å. O3 and O18 have 3 Al at 1.71 to 1.84 Å. O5, O8, O9, O10, O11, O12, O13 and O16 have 1 Be at 1.56 to 1.70 Å and 3 Al at 1.84 to 2.04 Å. O6 and O15 have 4 Al at 1.79 to 1.98 Å. O7 and O14 have 3 Al at 1.81 to 1.86 Å. The shortest Be–Al distance is 2.49 Å and Al–Al 2.70 Å.", "Formation energy: −3.321 eV per atom, from hcp Be (space group P6_3/mmc), fcc Al (space group Fm-3m) and O₂ molecules.", "Magnetism: no moments survive from a start with parallel spins.", "Band gap (r²SCAN+D4): 6.46 eV, direct, at Γ."]}, "run_times": {"this_calculation": ["The learned potential PET-MAD, first guess at the structure, which DFT may not use (136 atoms): 37 s on 4 vCPUs (AMD EPYC).", "r²SCAN+D4 single point, 2 runs (136 atoms): 56 s (8 k-points, spin-polarised) and 1.9 min (36 k-points) on 16 vCPUs (Intel Xeon).", "r²SCAN+D4 relaxation (136 atoms, 8 k-points, 5 steps): 38 s on 16 vCPUs (Intel Xeon).", "r²SCAN+D4 single point with band energies, 2 runs (136 atoms, 8 k-points): 2.4 min (bands at 16 k-points) and 3.6 min (bands at 54 k-points) on 16 vCPUs (Intel Xeon).", "Together these used 2.6 vCPU-hours."]}}